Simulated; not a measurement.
{"formula": "TlGa2F9", "space_group": "P321", "property": "Bader charges", "method": {"name": "r²SCAN, with Bader's analysis of the density", "program": "our DFT code", "known_error": "In our tests on over 100 crystals, our DFT code's and VASP's mean charges of an element differed by 0.01 e in the median, and by about 0.3 e at most, in perchlorates, where our DFT code's match a calculation with all the electrons."}, "notes": ["A Bader charge is not an oxidation state: in a salt it's usually smaller, and in an alloy it also counts how the atoms share the space.", "Our own script averages the atoms' charges, and gives any maximum of the density on a bond between two like atoms of a non-metal or metalloid to those atoms.", "The values leave out spin–orbit coupling.", "The remaining notes are on the crystal's structure and ground state.", "The gap of a halide in r²SCAN is typically 25 to 35% too narrow, by our tests."], "structure": {"cell": {"a": 4.96, "c": 7.144}, "sites": [["Tl", "1a", 0, 0, 0], ["Ga", "2d", "1/3", "2/3", 0.35], ["F", "3f", 0.6265, 0, 0.5], ["F", "6g", 0.0343, 0.3533, 0.1928]], "relaxed_in": "r²SCAN", "starting_structure": "a calculated one, made by putting other elements into a structure from the Materials Project or the Crystallography Open Database and relaxing it with the learned potential PET-OMat"}, "values": {"mean_charges_e": {"Tl": 2.03, "Ga": 2.24, "F": -0.72}, "mean_basin_volumes_Å3": {"Tl": 15.4, "Ga": 6.4, "F": 13.8}}, "ground_state": {"method": "r²SCAN", "program": "our DFT code", "energy_above_hull_meV_per_atom": 25, "magnetic_order": "none"}, "run_times": {"this_property": ["Our DFT code, r²SCAN single point with Bader charges (12 atoms, 288 k-points): 15 s on 4 vCPUs (Intel Xeon)."]}}